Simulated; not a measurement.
{"formula": "ZrTiCr4", "space_group": "P-3m1", "property": "magnetic ground state among collinear orders", "method": {"name": "r²SCAN", "program": "dft", "known_error": "On metals of V to Ni other than oxides and halides in our tests, it told rightly whether a magnet has a net moment or is an antiferromagnet in 82 of 96, made strong magnets' net moments 14% too large on average, and gave moments to 13 of 22 that have no magnetic order. Its competing phases and elements may have used any of our builds. Put on one zero, their energies agreed within 0.13 meV per atom in nine of ten, but about one magnetic run in fifty ended in another state."}, "notes": ["The moments are spins alone, and a site's is that within a sphere whose radius is about 0.4 of its atom's shortest bond.", "A label such as Cr1 counts that element's sites, in the structure's order.", "r²SCAN puts the magnetic metals Cr, Fe and Co too low in energy beside many of their compounds, so one that has been made can seem unstable, most of all where that element is among its competing phases.", "Plain r²SCAN's moments in the antiferromagnetic metals that we tested were about right where the measured ones are large, but 1 to 2 μB too high where those are about 2 μB or less. Plain r²SCAN also gives moments, small or large, to many metals that have no magnetic order."], "caution": "Some of these results are doubtful; see the notes after them.", "structure": {"cell": {"a": 5.006, "c": 7.984}, "sites": [["Zr", "2d", "1/3", "2/3", 0.0658], ["Ti", "2d", "1/3", "2/3", 0.4436], ["Cr", "1a", 0, 0, 0], ["Cr", "1b", 0, 0, 0.5], ["Cr", "6i", 0.1699, 0.8301, 0.7383]], "relaxed_in": "r²SCAN", "starting_structure": "a calculated one from the Materials Project"}, "values": {"magnetic_order": "antiferromagnetic", "kind_of_order_is_decided_in_this_method": true, "net_moment_μB_per_formula_unit": 0.0, "site_moments_μB": {"Zr": [0.04, -0.04], "Ti": [0.13, -0.13], "Cr1": [1.87, -1.87], "Cr2": [1.01, -1.01], "Cr3": [1.42, -1.42, 0.82, -0.82]}, "list_of_orders": [{"order": "the ground state's order (spins opposed in all of the Cr2–Cr3 pairs at 2.39 Å, 2/3 of the Cr3–Cr3 pairs at 2.45 Å and none at 4.07 Å)", "energy_meV_per_magnetic_atom": -9.0}, {"order": "spins opposed in 2/3 of the Cr3–Cr3 pairs at 2.45 Å and 2/3 at 4.07 Å (0.7 to 1.2 μB on only 7/8 of the Cr)", "energy_meV_per_magnetic_atom": -0.1}, {"order": "parallel spins on Cr1 with Cr3 opposed (0.2 to 1.3 μB on Cr)", "energy_meV_per_magnetic_atom": 0}]}, "ground_state": {"method": "r²SCAN", "program": "dft", "energy_above_hull_meV_per_atom": 153}, "notes_on_the_results": {"notes": ["By their coarse meshes of k-points, the list's energies can be several meV off.", "Another structure of this formula, one from the Materials Project in space group F-43m, lies 11 meV per atom below the crystal.", "Spins are opposed in all of the Cr2–Cr3 pairs at 2.41 Å and in 2/3 of the Cr3–Cr3 pairs at 2.45 Å.", "This is the lowest state found from 34 collinear starts. The list's distances and energies, per Cr, are from rougher runs with fewer k-points, on the structure relaxed from parallel spins. With the two compared states relaxed and with the full k-points, this state lies 12.2 meV per Cr below the state whose large Cr spins are parallel. The list leaves out further states, from 0.0 up.", "In its magnetic order, a distortion strains the crystal by up to 0.6%, which is averaged out in the structure that is given."]}}